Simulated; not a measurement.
{"property": "capture of carriers at a defect's level", "host": "β-Si₃N₄", "formula": "Si3N4", "space_group": "P6_3/m", "defect": "Ge on a site of Si next to an interstitial H", "symbol": "Ge_Si–H_i", "level": "(+1/0)", "series": ["Capture at the levels of Ge_Si–H_i in β-Si₃N₄", "Capture at the (+1/0) level of Ge_Si in β-Si₃N₄, alone and with a neighbouring defect", "Capture at the (+1/0) level of H_i in β-Si₃N₄, alone and with a neighbouring defect"], "method": "Every value is calculated by DFT, and not measured, in our plane-wave PAW DFT code. Each is under its method's name: the screened hybrid HSE06; DD-r²SCAN, which is r²SCAN with a share of 1/ε∞ = 0.248 of unscreened exact exchange; the middle-range hybrid HISS; or plain r²SCAN, whose gap is too narrow. The cell has 168 sites, on r²SCAN's lattice, with one mean-value k-point and smooth cutoffs centred on 480 eV (HSE06 and HISS) and 510 eV (DD-r²SCAN and r²SCAN). Each charge's start came from a search of many sites, shapes and spins in r²SCAN and HSE06, on an earlier build. HSE06 relaxed those starts. To find two states that a downhill path joins, one charge's structure is then given the other charge and relaxed. Each method relaxed both states at those spins, and followed each along the line through the minima, with closed shells kept unpolarised. Lower electronic states were searched for at both minima's structures, and not at the other points. The points take a looser SCF tolerance than the default, which moved a test's energy by under 0.2 meV. Where the carrier leaves its orbital on the defect, the difference of the two curves is extended as a straight line. Levels have Kumagai and Oba's correction (Phys. Rev. B 89, 195205), and count from that method's own band edges. The ions beyond the cell are added, as a second vibration that a point charge displaces, to the relaxation energies, Huang–Rhys factors, light, barriers and cross-sections. Cross-sections follow Alkauskas, Yan and Van de Walle (Phys. Rev. B 90, 075202), on each method's anharmonic curves. All take HSE06's electron–phonon coupling with the bands within 26 meV of the edge, uncorrected for the cell's charge, and a point charge's Sommerfeld factor at HSE06's harmonic mean mass. That analysis is by our own code. There is no spin–orbit coupling, dispersion term, vibrational entropy or narrowing of the gap by vibrations.", "lab_check": {"result": "This kind missed most of the marks that were set before it was compared with measurements. Only its levels passed. The figures are HSE06's, mostly for Si, Ge and GaN, and no gate oxide or silicon nitride was checked.", "levels": "Passed in HSE06 and DD-r²SCAN, and missed in the other two. 55 of 57 were found, and missed by 0.13 eV on average (10% of the gap), and by up to 0.67. DD-r²SCAN's missed by 0.13, HISS's by 0.18 and r²SCAN's by 0.28. Differences within a host missed by 0.14 eV, which is 90% of their mean size, though those over 0.2 eV had the right sign in 93% of pairs. The only three in oxides (Ga₂O₃ and ZnO) were all about 0.4 eV too shallow (34 to 71% of their depth). HSE06's gaps of GaN and AlN are 8% too narrow, and the other hybrids' 5 to 16% too wide. Oxides' gaps may be further off.", "relaxation_energies": "Missed. 20 were too large by 0.17 eV on average (53% of the measured mean), as an offset and not a factor, and the other hybrids' were larger still. In GaN about 0.07 eV of that comes from how the measured ones are defined. Changes within a host were good to 28%, and those over 0.1 eV had the right sign in 96% of pairs. Ten phonon energies were 37% too low, largely as they leave out the ions beyond the cell.", "light": "Missed. All 16 energies were too low, by 0.45 eV on average (17%; DD-r²SCAN's missed by 12% and HISS's by 11%) and by up to 1.3 in ZnO, though changes over 0.2 eV within a host all had the right sign. Ten widths in GaN were within 11% on average, but their order was unreliable.", "cross_sections": "Missed badly. 30 of 44 got a value. The 16 that release under three times their relaxation energy were off by a median factor of 10, and by up to 10⁵. The other 14 were off by a median factor of about 6,000, and by up to 10¹⁰ or more, nearly all too low, as were all 7 at attractive centres.", "barriers": "Missed. The cross-sections' own had a value for only 11, which missed by 0.02 eV on average, or as much as their size. Of the 16 classical barriers on the curves, 8 were under 0.1 eV, and the rest were 0.12 to 2.3 eV. So a high barrier or a small cross-section here doesn't show that the real capture is slow."}, "known_error": "A random sample, of 69 levels of 25 defects, was repeated in HSE06 in a cell about twice as large, at one k-point. In gaps over 2 eV the levels moved by 0.3% of the gap on average, the relaxation energies by 1.5% of their mean and the barriers by 5% of theirs. In narrower gaps those were 1.3%, 7% and 27%, the last mostly in a few cases. Cross-sections typically moved under twofold, but at worst by over 10⁵ (in Ge). By the later, fuller set of those repeats, about one in nine distances between the minima, and one in seven Huang–Rhys factors, moved by 10% or more. Searching 26 crossings in all coordinates changed their barriers by about 20% of their mean, and lowered 5 by over 0.1 eV. In a small cell, VASP's HSE06 repeated 172 sums of the two relaxation energies to 0.3% of their mean in the wider gaps, and to 0.5% in the narrower. In one more it ended in another electronic state, and was 55% higher. A barrier that rests on an extended curve is rough. Searching 61 defects again, with three times the random moves, found a lower state at 7 of their 183 stable charges (4%).", "definitions": "Q is the mass-weighted distance along the straight line from the higher charge's minimum (x = 0) to the lower's (x = 1). A charge's relaxation energy is its energy at the other's structure above its own minimum. Its phonon energy is from the cell's curvature along Q about that minimum, and its Huang–Rhys factor counts the phonons in its relaxation. A barrier on the curves is the least classical energy at which the two states meet, with the carrier at its band's edge. Tunnelling or a crossing off the line can make a real activation energy far lower, and a repulsive centre's field adds to it. Marcus's is (released − λ)²/4λ, for the mean relaxation energy λ, where the two are within twofold. A capture is inverted if it releases more than the final charge's relaxation energy. Light's energies are vertical ones, between the level and that band's edge. They're given where they lie in the gap and both charges keep the carrier on the defect, and don't show that it glows. A width is at half height, for a Gaussian. It takes one vibration along the line for all those in the cell, and so is narrower than they would give wherever soft and stiff ones both take part. A cross-section is for direct capture by many phonons alone, into one final structure, and is the coefficient over √(3kT/m), with the density-of-states mass. It leaves out capture through excited or hydrogen-like states, other vibrations, Auger capture and light, so a real one can be far larger. The carrier is taken to be in its band, though many oxides trap holes by themselves. A host's atom between the sites, with an empty site beside it, has sometimes just swung aside by about 1 Å, with its bonds whole. A small v is a vacancy.", "notes_with_values_in_HSE06_unless_they_name_another_method": ["Some of these results are doubtful; see the notes after them."], "band_gap_eV": {"HSE06": 5.77, "DD-r²SCAN": 6.95, "HISS": 6.62, "r²SCAN": 4.99}, "level_above_valence_band_eV": {"HSE06": 3.7, "DD-r²SCAN": 4.21, "HISS": 4.31, "r²SCAN": 2.9}, "distance_between_the_minima_u½Å": {"HSE06": 11.55, "DD-r²SCAN": 11.34, "HISS": 11.19, "r²SCAN": 11.63}, "longest_move_of_an_atom_Å": {"HSE06": 1.45, "DD-r²SCAN": 1.42, "HISS": 1.33, "r²SCAN": 1.45}, "part_of_each_relaxation_energy_from_ions_beyond_the_cell_eV": 0.21, "states": [{"charge": 1, "net_spin_μB": 0, "structure_in_HSE06": "One H lies between the sites, with 1 N at 1.07 Å. One Ge lies on a 4-fold site of Si, with 4 N at 1.79 to 1.91 Å and 1 H at 2.25 Å. Those two atoms are 2.25 Å apart.", "relaxation_energy_eV": {"HSE06": 3.22, "DD-r²SCAN": 3.32, "HISS": 3.44, "r²SCAN": 2.99}, "phonon_energy_meV": {"HSE06": 45, "DD-r²SCAN": 46, "HISS": 46, "r²SCAN": 44}, "Huang_Rhys_factor": {"HSE06": 68.0, "DD-r²SCAN": 69.0, "HISS": 73.0, "r²SCAN": 65.0}}, {"charge": 0, "net_spin_μB": 1, "structure_in_HSE06": "One H lies between the sites, with 1 N at 1.00 Å. One Ge lies between the sites, with 3 N at 1.85 to 1.88 Å and 1 H at 2.36 Å. A 4-fold site of Si is empty, 0.92 Å from the H and 1.44 Å from the Ge. Those two atoms are 2.36 Å apart.", "relaxation_is_a_rough_one_from_an_extended_curve_in": "HSE06, DD-r²SCAN, HISS and r²SCAN", "relaxation_energy_eV": {"HSE06": 3.26, "DD-r²SCAN": 3.48, "HISS": 3.07, "r²SCAN": 3.24}, "phonon_energy_meV": {"HSE06": 41, "DD-r²SCAN": 42, "HISS": 40, "r²SCAN": 41}, "Huang_Rhys_factor": {"HSE06": 75.0, "DD-r²SCAN": 79.0, "HISS": 73.0, "r²SCAN": 76.0}}], "electron_capture": {"reaction": "Ge_Si–H_i(+1) + e⁻ → Ge_Si–H_i(0)", "centre": "attractive", "energy_released_eV": {"HSE06": 2.07, "DD-r²SCAN": 2.74, "HISS": 2.31, "r²SCAN": 2.09}, "barrier_rests_on_an_extended_curve_in": "HSE06, DD-r²SCAN, HISS and r²SCAN", "barrier_on_the_curves_eV": {"DD-r²SCAN": "0.1 to 0.3, by where the extension begins", "HISS": "0.3 to 0.5, by where the extension begins"}, "Marcus's_barrier_eV": {"HSE06": 0.11, "DD-r²SCAN": 0.03, "HISS": 0.07, "r²SCAN": 0.08}, "absorbed_light_that_frees_the_carrier_eV": {"HSE06": 5.29, "DD-r²SCAN": 6.06, "HISS": 5.75}, "doubts_on_the_cross_section": "An attractive centre often captures much faster through its hydrogen-like states.", "direct_multiphonon_cross_section_at_300_K_cm²": {"HSE06": 5e-23, "r²SCAN": 1.6e-22}, "in_HSE06": {"coupling_eV_per_u½Å": 0.028, "coupling_taken_at": "Ge_Si–H_i(0)", "Sommerfeld_factor_at_300_K": 14.0, "coefficient_at_300_K_cm³_per_s": 6.9e-16, "cross_section_cm²": {"150 K": "under 1e-24", "450 K": 9.9e-20}, "its_activation_energy_near_300_K_eV": 0.59}}, "hole_capture": {"reaction": "Ge_Si–H_i(0) + h⁺ → Ge_Si–H_i(+1)", "centre": "neutral", "energy_released_eV": {"HSE06": 3.7, "DD-r²SCAN": 4.21, "HISS": 4.31, "r²SCAN": 2.9}, "barrier_on_the_curves_eV": {"r²SCAN": 0.01}, "Marcus's_barrier_eV": {"HSE06": 0.02, "DD-r²SCAN": 0.05, "HISS": 0.09, "r²SCAN": 0.0}, "emitted_light_eV": {"HSE06": 0.48, "DD-r²SCAN": 0.89, "HISS": 0.87}, "its_width_at_0_K_eV": {"DD-r²SCAN": 0.43, "HISS": 0.44}, "doubts_on_the_cross_section": "In HSE06, DD-r²SCAN and HISS the curves cross close to the minimum at which the coupling was taken, where a coupling that is linear in the move vanishes, so the cross-section may be off tenfold or more, mostly by being too small.", "direct_multiphonon_cross_section_at_300_K_cm²": {"HSE06": 1e-18, "DD-r²SCAN": 2.1e-20, "HISS": 3.2e-20}, "its_range_among_the_hybrids_in_decades": 1.7, "in_HSE06": {"coupling_eV_per_u½Å": 0.0061, "coupling_taken_at": "Ge_Si–H_i(0)", "Sommerfeld_factor_at_300_K": 1.0, "coefficient_at_300_K_cm³_per_s": 1.2e-11, "cross_section_cm²": {"150 K": 1.1e-18, "450 K": 1.3e-18}, "its_activation_energy_near_300_K_eV": 0.01}}, "agreement_between_methods": {"the_level_lies": {"in the gap's upper half": "HSE06, DD-r²SCAN, HISS and r²SCAN"}, "the_lower_barrier_on_the_curves_is": {"the hole's": "HSE06 and r²SCAN"}, "the_electron's_capture_is": {"not inverted": "HSE06, DD-r²SCAN, HISS and r²SCAN"}, "the_hole's_capture_is": {"inverted": "HSE06, DD-r²SCAN and HISS", "not inverted": "r²SCAN"}, "range_of_λ_among_the_hybrids_as_percent_of_its_mean": 5}, "atoms_in_HSE06": {"orbital_that_takes_the_carrier": "By Löwdin's projections at x = 0.5 and one k-point, which can make like atoms differ, it has 60% on Ge1 (mostly p), 9% on N4 (mostly p), 7% on N3 (mostly p) and 6% on N5 (mostly p), and 2% on the half of the atoms that is furthest from the defect.", "bonds_and_near_distances_that_change_most_Å_from_+1_to_0": ["N1–Ge1 1.914 → 3.353", "Si2–N1 1.818 → 1.691", "Si1–N1 1.815 → 1.692", "N3–Ge1 1.789 → 1.878", "N5–Ge1 1.807 → 1.879", "N1–H1 1.066 → 1.000"], "columns": "atom | place at x = 0, in Å from the defect's middle | move to x = 1, in Å | moments at x = 0 and 1, in μB | Bader charges likewise", "nearest_atoms": ["H1 | 0.12 0.93 -0.61 | -0.15 -0.82 1.18 | 0.00 0.00 | 0.46 0.41", "Ge1 | -0.12 -0.93 0.61 | 0.04 -1.31 -0.02 | 0.00 0.47 | 2.25 1.61", "N1 | 0.12 0.96 0.45 | 0.00 0.14 0.14 | 0.00 0.00 | -1.96 -2.01", "N2 | 0.11 0.88 -2.25 | -0.01 0.00 -0.04 | 0.00 0.00 | -2.35 -2.38", "N3 | -0.96 -1.36 2.14 | 0.04 -0.12 -0.05 | 0.00 0.07 | -2.13 -2.15", "N4 | 1.56 -1.56 0.60 | 0.06 0.05 -0.01 | 0.00 0.12 | -2.16 -2.13", "N5 | -0.95 -1.36 -0.94 | 0.03 -0.11 0.03 | 0.00 0.07 | -2.14 -2.15", "Si1 | -1.36 2.00 0.60 | 0.06 0.01 -0.01 | 0.00 0.00 | 3.18 3.20", "Si2 | 1.81 1.63 0.60 | -0.07 0.00 -0.01 | 0.00 0.00 | 3.18 3.20", "Si3 | -0.09 -0.86 -2.35 | 0.01 0.02 0.07 | 0.00 0.01 | 3.19 3.19", "N6 | -2.28 -3.30 0.59 | -0.05 0.03 0.00 | 0.00 0.07 | -2.39 -2.35"]}, "curves_in_HSE06": {"columns": "x | Q in u½Å | the cell's energy in eV above its own minimum, of Ge_Si–H_i(+1) | of Ge_Si–H_i(0). Brackets mark a point that the curve leaves out, as one charge's electrons are changing their state there or before it, and a dash one that wasn't obtained.", "points": ["-0.27 | -3.07 | 2.658 | –", "-0.20 | -2.35 | 1.437 | –", "-0.14 | -1.59 | 0.620 | (2.566)", "-0.07 | -0.80 | 0.149 | (2.109)", "0.00 | 0.00 | 0.000 | (1.918)", "0.10 | 1.16 | 0.297 | (2.119)", "0.20 | 2.31 | 1.154 | (2.822)", "0.30 | 3.47 | 2.433 | 3.569", "0.40 | 4.62 | 3.782 | 4.244", "0.50 | 5.78 | 4.677 | 4.442", "0.60 | 6.93 | 4.750 | 3.840", "0.70 | 8.09 | 4.134 | 2.600", "0.80 | 9.24 | 3.356 | 1.260", "0.90 | 10.40 | 2.908 | 0.318", "1.00 | 11.55 | 3.010 | 0.000", "1.07 | 12.32 | 3.375 | 0.127", "1.14 | 13.23 | 4.061 | 0.571", "1.23 | 14.25 | 5.062 | 1.353", "1.34 | 15.48 | 6.426 | 2.525"]}, "host_crystal": {"primitive_cell_Å": ["0.0000 0.0000 -2.9061", "3.8027 -6.5865 0.0000", "-7.6055 0.0000 0.0000"], "supercell_matrix": [[0, 2, 1], [0, 1, -1], [-4, -1, 0]], "nearest_image_Å": 13.2, "means_over_directions_in_r²SCAN": {"optical_permittivity": 4.02, "static_permittivity": 7.75, "mean_longitudinal_optical_phonon_meV": 130}, "masses_of_one_band_and_valley_in_HSE06": {"electron": {"density_of_states": 0.71, "harmonic_mean": 0.47}, "hole": {"density_of_states": 1.0, "harmonic_mean": 0.96}}}, "notes_on_the_results": {"notes_with_values_in_HSE06_unless_they_name_another_method": ["In Ge_Si–H_i(0), Ge has left its site.", "Ge_Si–H_i(0) is never the lowest charge (a negative U), by at least 0.68 eV: +1 and -1 are equal at 3.02 eV from the valence band's edge.", "In HSE06, DD-r²SCAN, HISS and r²SCAN a curve has a hump between the minima, so the straight line is a poor path, and its barriers, phonon energies and cross-sections may be far off.", "In DD-r²SCAN the carrier changes its orbital on the defect between the minima. The curves keep to one orbital, so barriers beyond that change are less sure."]}, "run_times": ["HSE06 relaxation and search for lower electronic states in our DFT code, 3 runs (169 atoms): 17 to 30 s each on one H100.", "HSE06 in our DFT code: both charges' relaxations, the points of both curves, and the searches for lower electronic states (169 atoms): 163 s on one H100.", "HSE06 relaxation of the perfect supercell, and band edges in the primitive cell, in our DFT code (168 atoms): 27 s on one H200.", "HSE06 electron–phonon couplings with the band edges in our DFT code (169 atoms): 104 s on one H100.", "DD-r²SCAN in our DFT code: both charges' relaxations, the points of both curves, and the searches for lower electronic states (169 atoms): 225 s on one H100.", "DD-r²SCAN relaxation of the perfect supercell, and band edges in the primitive cell, in our DFT code (168 atoms): 17 s on one H200.", "HISS in our DFT code: both charges' relaxations, the points of both curves, and the searches for lower electronic states (169 atoms): 246 s on one H100.", "HISS relaxation of the perfect supercell, and band edges in the primitive cell, in our DFT code (168 atoms): 37 s on one H200.", "r²SCAN in our DFT code: both charges' relaxations, the points of both curves, and the searches for lower electronic states (169 atoms): 738 s on 32 vCPUs (AMD EPYC 9755).", "r²SCAN relaxation of the perfect supercell, and band edges in the primitive cell, in our DFT code (168 atoms): 12 s on 32 vCPUs (AMD EPYC)."]}